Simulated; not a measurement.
{"formula": "Pd4PtZn5", "space_group": "P4/mmm", "property": "orbital make-up of the electronic states", "method": {"name": "r²SCAN, with Löwdin's projections of the states", "program": "our DFT code", "known_error": "In our tests on 61 crystals, our DFT code and VASP agreed within 0.05 eV on a centre and 1 point on a share nine times in ten, but another choice of orbitals often changes a share by 10 to 60% of itself, and typically moves a centre by 0.1 eV, or by 0.3 for an early metal's d and 0.7 for a metal's p."}, "notes": ["Our DFT code projects the states on free atoms' orbitals, made orthogonal by Löwdin's method, and our own script averages over energy, so counts and shares are approximate.", "A shell's centre is the mean energy of the middle 80% of its filled states, over all its element's atoms, and its marks are the means around their 10% and 90% points. Its count includes its share of the bonds, so a formally empty shell has one too.", "In our tests against measurement (in arXiv:1505.05245 and arXiv:2007.11150), r²SCAN put the d states of Zn and Cd 1.6 to 3.2 eV too high.", "Energies are from the Fermi level, and states are counted down to −12 eV, or −17 for Zn 3d. A shell may have gaps between its marks, so its centre is a mean and needn't be a level. Weight in a distant band can pull a mark far out, and the centre too.", "Densities of states are of both spins, and are converged to about 5%, except beside narrow peaks and in dips. Those at the Fermi level are averaged over about 0.1 eV, so beside a steep edge they take in its tail.", "These states are calculated without spin–orbit coupling, which would split Pt 5d."], "caution": "Some of these results are doubtful; see the notes after them.", "structure": {"cell": {"a": 2.879, "c": 16.847}, "sites": [["Pd", "2g", 0, 0, 0.2017], ["Pd", "2g", 0, 0, 0.4004], ["Pt", "1a", 0, 0, 0], ["Zn", "1d", 0.5, 0.5, 0.5], ["Zn", "2h", 0.5, 0.5, 0.1012], ["Zn", "2h", 0.5, 0.5, 0.3006]], "relaxed_in": "r²SCAN", "starting_structure": "a calculated one from the Alexandria database"}, "values": {"filled_shells": {"Pd 4d": {"electrons_per_atom": 9.6, "centre_eV": -3.33, "lower_mark_eV": -5.6, "upper_mark_eV": -2.0}, "Pt 5d": {"electrons_per_atom": 9.3, "centre_eV": -3.55, "lower_mark_eV": -6.4, "upper_mark_eV": -1.8}, "Zn 3d": {"electrons_per_atom": 10.0, "centre_eV": -7.5, "lower_mark_eV": -7.9, "upper_mark_eV": -6.6}}, "states_at_the_fermi_level_per_eV_per_atom": 0.2, "mean_states_per_eV_per_atom_in_ranges_from_the_fermi_level": {"−1.5 to 0 eV": 0.26, "−0.3 to 0 eV": 0.2, "0 to 0.3 eV": 0.21, "0 to 1.5 eV": 0.29}, "shares_at_the_fermi_level_percent": {"Pd 4d": 21, "Pt 5d": 7, "Zn 3d": 2, "the rest": 71}, "states_at_the_fermi_level_per_eV_per_atom_of_its_element": {"Pd 4d": 0.11, "Pt 5d": 0.13, "Zn 3d": 0.007}}, "ground_state": {"method": "r²SCAN", "program": "our DFT code", "energy_above_hull_meV_per_atom": 3, "magnetic_order": "none"}, "notes_on_the_results": {"notes": ["Within 1.5 eV of the Fermi level the density of states, per eV and atom and averaged over about 0.1 eV, is highest (0.43) at the lower end of that range. Within 1.5 eV of the Fermi level it is lowest (0.20) at −0.15 eV.", "The rest of the states lies in shells that aren't named, such as most elements' outer s, or in no orbital, as between the atoms. At the Fermi level it is so large that the named shells are a poor description. Most metals' empty p shells aren't projected on, so their neighbours' counts and shares take in part of that weight."]}, "run_times": {"this_property": ["Our DFT code, r²SCAN single point with density of states (10 atoms, 432 k-points, 2,116-point k-mesh for the density of states): 20 s on 16 vCPUs (AMD EPYC)."]}}